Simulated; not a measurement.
{"formula": "TaWCo6", "space_group": "P-6m2", "property": "electric field gradients and quadrupole couplings", "method": {"name": "r²SCAN", "program": "dft", "known_error": "In our tests on 74 crystals, none a known magnet or with a U, 83 quadrupole couplings lay typically 10% from the measured ones, but small ones can be far off, and in four salts with nearly degenerate d orbitals Fe's Mössbauer splittings were mostly 1.6 to 3 times too large."}, "notes": ["The gradients are for atoms at rest. Vzz is the tensor's principal value of largest size. A coupling is the size of eQVzz/h, for the isotope's tabulated quadrupole moment Q (Stone, IAEA, INDC(NDS)-0833, 2021). A site's number counts its element's sites in the structure's order.", "Spin–orbit coupling is left out, which can move the gradients at and beside Ta and W. In our tests it moved some heavy elements' by next to nothing, and Bi's in Bi₂Se₃ by over half.", "We haven't compared a gradient at W with measurement, so the known error doesn't cover it.", "The remaining notes are on the crystal's structure and ground state.", "r²SCAN puts the magnetic metals Cr, Fe and Co too low in energy beside many of their compounds, so one that has been made can seem unstable, most of all where that element is among its competing phases.", "r²SCAN can give a metal moments that are too large, or that the real one lacks, and can choose the wrong order."], "caution": "Some of these results are doubtful; see the notes after them.", "structure": {"cell": {"a": 5.099, "c": 4.169}, "sites": [["Ta", "1a", 0, 0, 0], ["W", "1d", "1/3", "2/3", 0.5], ["Co", "3j", 0.5039, 0.4961, 0], ["Co", "3k", 0.8262, 0.1738, 0.5]], "relaxed_in": "r²SCAN", "starting_structure": "a calculated one, made by putting other elements into a structure from the Materials Project or the Crystallography Open Database and relaxing it with the learned potential PET-OMat"}, "values": {"sites": {"Ta": {"Vzz_1e21_V_per_m2": -7.22, "asymmetry": 0.12, "isotope": "181Ta", "quadrupole_coupling_size_MHz": 553, "highest_NQR_line_MHz": 118}, "W": {"Vzz_1e21_V_per_m2": -7.92, "asymmetry": 0.57}, "Co1": {"Vzz_1e21_V_per_m2": -3.18, "asymmetry": 0.94, "isotope": "59Co", "quadrupole_coupling_size_MHz": 32.3, "highest_NQR_line_MHz": 6.26}, "Co2": {"Vzz_1e21_V_per_m2": -4.22, "asymmetry": 0.96, "isotope": "59Co", "quadrupole_coupling_size_MHz": 42.9, "highest_NQR_line_MHz": 8.27}}}, "ground_state": {"method": "r²SCAN", "program": "dft", "energy_above_hull_meV_per_atom": 56, "magnetic_order": "antiferromagnetic", "kind_of_order_is_decided_in_this_method": false}, "notes_on_the_results": {"notes": ["By Löwdin's projections, Co1's d orbitals hold 7.83 electrons, and dxy + dx²−y² − (dxz + dyz)/2 − dz² is −0.03, with z along the axis of Vzz; Co2's d orbitals hold 7.83 electrons, and dxy + dx²−y² − (dxz + dyz)/2 − dz² is −0.11, with z along the axis of Vzz. These counts move charge from anions to cations, so they compare only between sites with like neighbours, and to about 0.03 electron. A positive imbalance makes Vzz more positive, but uneven p orbitals, which aren't counted, often outweigh it.", "At Ta and W, a coarser mesh of k-points may change the gradient by up to a quarter, or by 0.04 × 10²¹ V/m² where it is small.", "The gradients are those of the magnetic state, whose order, uneven filling of the orbitals or slight distortion can give a site a gradient or an asymmetry that the structure's symmetry forbids. Where it makes a site's atoms differ, the largest is given. Vzz runs from −3.18 to +2.50 at Co1 and from −4.22 to +3.15 at Co2. An NQR line leaves out the hyperfine field of that order, which would split it.", "Where the asymmetry is near 1, Vzz's sign and axis say little.", "The remaining notes are on the crystal's structure and ground state.", "The magnetic order is undecided, since the lowest states are too close to rank with confidence.", "In its magnetic order, a distortion shifts atoms by up to 0.03 Å, which is averaged out in the structure that is given."]}, "run_times": {"this_property": ["r²SCAN single point with electric field gradients, 2 runs (16 atoms, spin-polarised): 71 s (448 k-points) and 3.0 min (990 k-points) on 16 vCPUs (AMD EPYC).", "r²SCAN single point (16 atoms, 600 k-points, spin-polarised): 2.3 min on 16 vCPUs (AMD EPYC).", "Together these used 1.7 vCPU-hours."]}}